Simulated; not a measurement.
{"series": "Fe in the voids of amorphous alloys that are about half Co", "what_changes": "the other metal", "about": "These values are gathered from the members' own records, and the series may have further members that aren't given here. A pair of members is compared in the methods that have both. The methods disagree on it if two put it in opposite orders, each by more than any stated margin, and it's otherwise too close to tell if one is within that margin. Signs are counted likewise. A percentage is null where the mean size is within the margin. Agreement between methods doesn't show that they're right.", "quantities": [{"quantity": "the mean solution energy of an extra atom that was put into a void, against its element, in eV", "methods_and_checks": ["Plane-wave PAW DFT, on paths that a learned potential proposed, in cells of 100 to 120 atoms that learned potentials quenched. The other methods are single points on them, and PBEsol's and RPBE's are scaled to their own volumes. This missed its check. In 16 scored cases in glasses of metals alone, the main method's mean barrier was on average 48% from the measured activation energy of diffusion (Hahn et al., 1987; Dörner and Mehrer, 1991; Sharma et al., 1994; Faupel et al., 2003; Rigoni et al., 2024), and too low in all, where our mark was 20%. So these single hops' barriers and rates shouldn't be taken for those of long-range diffusion. Changes between guests in one glass were off by a mean of 0.18 eV, or 65% of their measured size, and 8 of the 8 over 0.3 eV had the right sign. Ag's mean barrier in CuZr was 32% over a doubtful measurement that we had set aside beforehand. No solution energy was checked. Sites differ, so in nitrides and carbides a case's mean solution energy has a standard error of about 0.24 eV (34% of its typical size), and its mean barrier one of 0.23 eV (18%). In other hosts those are 0.16 eV (26%) and 0.18 eV (16%)."], "members": [{"member": "amorphous Co₅₀Ti₅₀"}, {"member": "amorphous Co₅₀Ta₅₀"}, {"member": "amorphous Co₅₅W₄₅"}]}, {"quantity": "the mean barrier of the lowest single hop that was found from where it came to rest, in eV", "methods_and_checks": ["Plane-wave PAW DFT, on paths that a learned potential proposed, in cells of 100 to 120 atoms that learned potentials quenched. The other methods are single points on them, and PBEsol's and RPBE's are scaled to their own volumes. This missed its check. In 16 scored cases in glasses of metals alone, the main method's mean barrier was on average 48% from the measured activation energy of diffusion (Hahn et al., 1987; Dörner and Mehrer, 1991; Sharma et al., 1994; Faupel et al., 2003; Rigoni et al., 2024), and too low in all, where our mark was 20%. So these single hops' barriers and rates shouldn't be taken for those of long-range diffusion. Changes between guests in one glass were off by a mean of 0.18 eV, or 65% of their measured size, and 8 of the 8 over 0.3 eV had the right sign. Ag's mean barrier in CuZr was 32% over a doubtful measurement that we had set aside beforehand. No solution energy was checked. Sites differ, so in nitrides and carbides a case's mean solution energy has a standard error of about 0.24 eV (34% of its typical size), and its mean barrier one of 0.23 eV (18%). In other hosts those are 0.16 eV (26%) and 0.18 eV (16%)."], "members": [{"member": "amorphous Co₅₀Ti₅₀"}, {"member": "amorphous Co₅₀Ta₅₀"}, {"member": "amorphous Co₅₅W₄₅"}]}, {"quantity": "the mean energy at that hop's top, against the guest's element, in eV", "methods_and_checks": ["Plane-wave PAW DFT, on paths that a learned potential proposed, in cells of 100 to 120 atoms that learned potentials quenched. The other methods are single points on them, and PBEsol's and RPBE's are scaled to their own volumes. This missed its check. In 16 scored cases in glasses of metals alone, the main method's mean barrier was on average 48% from the measured activation energy of diffusion (Hahn et al., 1987; Dörner and Mehrer, 1991; Sharma et al., 1994; Faupel et al., 2003; Rigoni et al., 2024), and too low in all, where our mark was 20%. So these single hops' barriers and rates shouldn't be taken for those of long-range diffusion. Changes between guests in one glass were off by a mean of 0.18 eV, or 65% of their measured size, and 8 of the 8 over 0.3 eV had the right sign. Ag's mean barrier in CuZr was 32% over a doubtful measurement that we had set aside beforehand. No solution energy was checked. Sites differ, so in nitrides and carbides a case's mean solution energy has a standard error of about 0.24 eV (34% of its typical size), and its mean barrier one of 0.23 eV (18%). In other hosts those are 0.16 eV (26%) and 0.18 eV (16%)."], "members": [{"member": "amorphous Co₅₀Ti₅₀"}, {"member": "amorphous Co₅₀Ta₅₀"}, {"member": "amorphous Co₅₅W₄₅"}]}]}